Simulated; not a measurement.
{"material": "amorphous Zn₆₉In₃₁ oxide", "family": "amorphous oxide semiconductors", "design": {"base": "Zn", "second": "In", "second_percent": 31, "third": null, "third_percent": 0, "fourth": null, "fourth_percent": 0}, "nominal_atomic_percent": {"In": 14.39, "O": 53.6, "Zn": 32.02}, "method": "One cell of this glass, which learned potentials quenched from the melt and DFT then relaxed. One cell's values scatter about the glass's. Springs kept the hot anions from pairing. So fast a quench leaves more disorder than a real glass has, and the composition may really crystallise or unmix. VASP then calculated the cells in r²SCAN+rVV10 at one k-point, without spin. A cell counts as relaxed if no force is over 0.15 eV/Å. A learned potential proposes how the ions follow a strain or a field, and directions in which it slides are pinned. That can leave one cell's modulus a fifth too high. The moduli are Voigt's averages, an upper bound. Neighbours are counted within 1.32 times the cation's usual distance to its three nearest anions, and their means are over the cations. The mean bond length averages each kind of bond's median. The formation energy is from the elements' crystals and molecules, whose runs had their own cutoff and k-meshes, with no correction. The electrons' responses are plain r²SCAN's. ε∞ is from our DFT code, by perturbation theory on a 3×3×3 mesh, with the cells as VASP had relaxed them. The ions' part of κ is VASP's, with Born charges from a finite field at one k-point. The spectrum is VASP's, of independent electrons on a 3×3×3 mesh, with the empty bands raised by HSE06's shift. Tauc's line is fitted where α is 30,000 to 200,000 per cm, and no gap is given where it ends well below the cells' lowest transitions. The index is at 633 nm, from our DFT code's ε∞, with that spectrum's dispersion.", "check_against_measurements": {"summary": "Against measurements on dense films and bulk glasses of oxides and oxynitrides, this method's mean error, and its root-mean-square error in a change, were: density 1% low and 5% (45 cases); Young's modulus 18% low and 21% (29 cases); index 1% high and 3% (34 cases); dielectric constant κ 3% low and 37% (76 cases); Tauc gap 13% low and 23% (31 cases, and 1 with no value). Over amorphous materials of all sorts, they were 1% high and 2% for 50 bond lengths, and 1% high and 13% for 53 coordination numbers. No formation energy or thermal conductivity was compared. Those cases had ε∞ from VASP's finite field at one k-point, so the index and κ with our DFT code's ε∞ haven't been compared with measurements.", "properties": {"density": {"bar": "met", "least_change_taken_as_resolved": "12%"}, "Young's modulus": {"bar": "missed, with an error in a change of 21% (23% among films), against a bar of 11% and 64% for predicting no change", "least_change_taken_as_resolved": "26%"}, "refractive index": {"bar": "missed, with an error in a change of 4.1% among films, against a bar of 3.5% and 19% for predicting no change", "least_change_taken_as_resolved": "7%"}, "dielectric constant κ": {"bar": "missed, with an error in a change of 37% (45% among films), against a bar of 15% and 90% for predicting no change", "least_change_taken_as_resolved": "57%"}, "mean bond length": {"bar": "missed, with an error in a change of 2.7% among films, against a bar of 2% and 22% for predicting no change", "least_change_taken_as_resolved": "4%"}, "mean coordination number": {"bar": "missed, with an error in a change of 13% (15% among films), against a bar of 10% and 69% for predicting no change", "least_change_taken_as_resolved": "17%"}}}, "atoms_in_the_cell": {"In": 14, "O": 52, "Zn": 31}, "density_g_per_cm3": 6.153, "youngs_modulus_gpa": 104.363, "mean_coordination": 4.6, "mean_bond_length_angstrom": 2.047, "formation_energy_ev_per_atom": -1.632, "static_dielectric_constant": 12.723, "refractive_index": 2.241, "bulk_modulus_gpa": 119.601, "shear_modulus_gpa": 38.523, "electronic_dielectric_constant": 4.55, "hse06_gap_between_levels_at_gamma_ev": 2.094, "failures": [], "structure_from_the_learned_potential": {"cubic_cell_side_angstrom": 10.661, "positions_angstrom": {"In": [[2.556, 3.682, 0.497], [8.092, 5.05, 8.209], [2.429, 1.181, 2.591], [0.105, 1.225, 5.036], [1.381, 0.708, 10.168], [5.137, 1.294, 0.938], [2.294, 4.429, 4.574], [7.379, 5.69, 5.046], [3.261, 8.959, 1.434], [10.392, 3.5, 2.467], [6.556, 4.969, 1.321], [3.587, 6.521, 10.029], [5.345, 2.91, 3.524], [8.403, 9.126, 4.348]], "O": [[4.642, 1.55, 6.777], [3.225, 0.277, 0.784], [10.3, 9.933, 4.499], [8.497, 7.048, 3.982], [2.936, 5.975, 3.379], [9.448, 2.046, 3.551], [0.025, 0.431, 8.422], [2.808, 10.285, 8.83], [5.678, 6.799, 5.624], [8.779, 4.56, 1.518], [0.933, 4.793, 1.295], [1.838, 0.07, 5.882], [10.612, 7.449, 2.384], [4.213, 0.872, 3.771], [9.209, 5.791, 6.541], [6.619, 2.625, 1.8], [0.973, 7.46, 5.484], [7.072, 4.365, 9.943], [0.185, 4.734, 4.191], [4.137, 3.624, 5.033], [9.963, 2.59, 6.411], [3.632, 7.289, 8.031], [1.911, 9.744, 2.933], [9.682, 3.904, 9.057], [8.708, 10.066, 2.345], [5.451, 1.704, 9.598], [3.809, 2.749, 1.901], [0.741, 8.122, 8.12], [1.745, 2.33, 4.267], [9.65, 6.786, 10.142], [8.078, 9.48, 9.589], [1.727, 4.884, 6.619], [7.894, 1.051, 7.342], [4.524, 4.883, 0.304], [7.241, 6.998, 0.958], [2.519, 2.438, 9.34], [6.814, 1.728, 4.568], [5.822, 9.799, 7.825], [1.041, 2.088, 1.204], [4.697, 8.294, 10.554], [4.738, 8.238, 2.784], [8.516, 1.446, 10.151], [6.862, 6.791, 8.201], [8.612, 8.771, 6.563], [7.114, 4.076, 6.452], [6.5, 9.567, 5.029], [6.145, 10.4, 1.808], [4.478, 4.438, 7.985], [0.202, 9.831, 0.381], [2.076, 7.526, 0.483], [6.081, 5.069, 3.379], [2.007, 5.16, 9.556]], "Zn": [[5.103, 6.187, 7.37], [3.883, 1.192, 8.501], [1.476, 9.148, 4.745], [0.429, 8.138, 10.076], [9.049, 10.062, 7.924], [0.116, 5.185, 10.082], [4.71, 6.584, 3.841], [8.468, 3.214, 0.083], [10.514, 4.406, 6.177], [1.615, 6.455, 2.082], [6.219, 0.446, 6.252], [1.391, 9.913, 7.571], [10.04, 7.544, 6.833], [10.644, 9.46, 2.354], [10.425, 6.639, 4.164], [6.16, 8.532, 1.292], [5.34, 3.677, 9.531], [6.935, 0.467, 9.033], [7.81, 1.188, 2.821], [2.515, 3.96, 8.102], [7.764, 7.593, 9.752], [9.123, 6.588, 1.481], [9.544, 2.031, 8.367], [6.656, 8.349, 6.782], [4.342, 9.069, 8.758], [5.281, 3.378, 6.562], [3.281, 1.348, 5.424], [1.971, 6.839, 7.12], [8.103, 2.419, 5.799], [8.928, 10.441, 0.409], [5.294, 9.962, 3.601]]}}, "structure_relaxed_by_dft": {"cubic_cell_side_angstrom": 10.642, "positions_angstrom": {"In": [[2.551, 3.679, 0.489], [8.085, 5.049, 8.202], [2.423, 1.176, 2.582], [0.105, 1.215, 5.034], [1.381, 0.7, 10.148], [5.123, 1.303, 0.941], [2.284, 4.426, 4.557], [7.367, 5.679, 5.036], [3.258, 8.938, 1.42], [10.37, 3.482, 2.465], [6.541, 4.966, 1.32], [3.588, 6.504, 10.001], [5.332, 2.922, 3.519], [8.392, 9.11, 4.337]], "O": [[4.63, 1.551, 6.769], [3.226, 0.278, 0.779], [10.293, 9.909, 4.488], [8.477, 7.034, 3.968], [2.933, 5.966, 3.369], [9.412, 2.046, 3.568], [0.036, 0.425, 8.406], [2.792, 10.253, 8.823], [5.671, 6.793, 5.613], [8.756, 4.551, 1.534], [0.93, 4.776, 1.296], [1.843, 0.076, 5.866], [10.598, 7.446, 2.377], [4.204, 0.881, 3.761], [9.187, 5.784, 6.528], [6.605, 2.628, 1.794], [0.984, 7.44, 5.478], [7.061, 4.364, 9.924], [0.177, 4.725, 4.175], [4.113, 3.611, 5.033], [9.954, 2.577, 6.406], [3.629, 7.279, 8.011], [1.922, 9.723, 2.922], [9.668, 3.899, 9.039], [8.686, 10.037, 2.346], [5.438, 1.696, 9.582], [3.789, 2.758, 1.906], [0.741, 8.098, 8.11], [1.724, 2.332, 4.242], [9.617, 6.765, 10.107], [8.056, 9.471, 9.575], [1.723, 4.858, 6.596], [7.881, 1.047, 7.328], [4.518, 4.877, 0.315], [7.228, 6.989, 0.964], [2.515, 2.424, 9.325], [6.784, 1.737, 4.567], [5.807, 9.79, 7.81], [1.02, 2.072, 1.203], [4.701, 8.27, 10.534], [4.728, 8.231, 2.778], [8.509, 1.446, 10.142], [6.851, 6.78, 8.183], [8.601, 8.761, 6.544], [7.107, 4.071, 6.448], [6.495, 9.552, 5.016], [6.141, 10.399, 1.804], [4.466, 4.433, 7.978], [0.209, 9.813, 0.382], [2.075, 7.51, 0.467], [6.073, 5.054, 3.383], [2.009, 5.151, 9.528]], "Zn": [[5.101, 6.171, 7.357], [3.877, 1.169, 8.483], [1.494, 9.12, 4.727], [0.42, 8.12, 10.059], [9.043, 10.044, 7.915], [0.123, 5.181, 10.061], [4.705, 6.586, 3.837], [8.453, 3.21, 0.094], [10.485, 4.395, 6.16], [1.612, 6.448, 2.071], [6.204, 0.449, 6.235], [1.395, 9.877, 7.541], [10.023, 7.528, 6.823], [10.632, 9.454, 2.355], [10.408, 6.631, 4.156], [6.165, 8.532, 1.298], [5.333, 3.664, 9.514], [6.917, 0.473, 9.024], [7.78, 1.177, 2.815], [2.508, 3.935, 8.073], [7.732, 7.589, 9.739], [9.111, 6.579, 1.482], [9.541, 2.032, 8.36], [6.644, 8.341, 6.767], [4.333, 9.05, 8.744], [5.277, 3.371, 6.557], [3.269, 1.371, 5.416], [1.968, 6.805, 7.115], [8.095, 2.411, 5.789], [8.914, 10.418, 0.416], [5.278, 9.951, 3.602]]}}, "run_times": ["r²SCAN response to a field in our DFT code, 4 runs (97 to 99 atoms): 28 to 33 s each on one H100."]}